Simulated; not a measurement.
{"formula": "Ba2AuUS5", "space_group": "Cmc2_1", "property": "magnetic ground state among collinear orders", "method": {"name": "r²SCAN+rVV10", "program": "dft", "known_error": "On compounds of Ce, Yb and the actinides in our tests, it told rightly whether a magnet has a net moment or is an antiferromagnet in 29 of 41, and gave moments to 30 of 43 that have no magnetic order. Its competing phases and elements may have used any of our builds. Put on one zero, their energies agreed within 0.13 meV per atom in nine of ten, but about one magnetic run in fifty ended in another state."}, "notes": ["The moments are spins alone, and a site's is that within a sphere whose radius is about 0.4 of its atom's shortest bond.", "A label such as S1 counts that element's sites, in the structure's order.", "The values with spin–orbit coupling rest on a further run, with no atom moved and the spins started along c. All the others leave it out. A small change in an actinide's spin doesn't show that the coupling matters little.", "The polarisation is averaged over about 0.1 eV.", "A partly filled 5f shell has several states in r²SCAN, and a calculation can end in one that is up to 0.1 eV per atom above the lowest, with another gap and another ranking of the magnetic orders.", "The moments on uranium are the spins alone, without the orbital moment, which opposes the spin and is usually as large or larger. The real moments on uranium, and their order, may be quite different, or they may vanish.", "r²SCAN puts the filled 5f levels of uranium too high and the empty ones too low, which can close a gap, and then makes its magnetic order and spin polarisation unreliable.", "r²SCAN+rVV10 can give a metal moments that are too large, or that the real one lacks, and can choose the wrong order."], "caution": "Some of these results are doubtful; see the notes after them.", "structure": {"cell": {"a": 4.093, "b": 17.918, "c": 12.654}, "sites": [["Ba", "4a", 0, 0.1146, 0], ["Ba", "4a", 0, 0.1209, 0.3698], ["Au", "4a", 0, 0.4551, 0.2495], ["U", "4a", 0, 0.198, 0.6778], ["S", "4a", 0, 0.0529, 0.6429], ["S", "4a", 0, 0.2948, 0.0386], ["S", "4a", 0, 0.3008, 0.3187], ["S", "4a", 0, 0.3427, 0.6827], ["S", "4a", 0, 0.4983, 0.9263]], "relaxed_in": "r²SCAN+rVV10", "starting_structure": "a calculated one from the Alexandria database"}, "values": {"magnetic_order": "ferromagnetic", "kind_of_order_is_decided_in_this_method": true, "net_moment_μB_per_formula_unit": 1.36, "magnetisation_T": 0.068, "site_moments_μB": {"U": 1.48, "S1": -0.06, "S2": -0.06, "S3": -0.07, "S4": -0.06}, "spin_polarisation_at_fermi_level_percent": 55, "with_spin_orbit": {"sizes_of_spin_moments_μB": {"U": 1.31}, "net_spin_moment_μB_per_formula_unit": 1.23}, "without_it_on_the_same_k_points": {"sizes_of_spin_moments_μB": {"U": 1.48}, "net_spin_moment_μB_per_formula_unit": 1.35}, "list_of_orders": [{"order": "parallel spins", "energy_meV_per_magnetic_atom": 0}, {"order": "spins opposed in half of the U–U pairs at 4.09 Å, 1/4 at 6.91 Å and 1/4 at 9.19 Å", "energy_meV_per_magnetic_atom": 21}, {"order": "spins opposed in all of the U–U pairs at 4.09 Å, half at 6.91 Å and half at 9.19 Å", "energy_meV_per_magnetic_atom": 50}, {"order": "spins opposed in none of the U–U pairs at 4.09 Å, all at 6.91 Å and all at 9.19 Å", "energy_meV_per_magnetic_atom": 205}]}, "ground_state": {"method": "r²SCAN+rVV10", "program": "dft", "energy_above_hull_meV_per_atom": 26}, "notes_on_the_results": {"notes": ["By their coarse meshes of k-points, the list's energies can be several meV off.", "This is the lowest state found from nine collinear starts. The list's distances and energies, per U, are from rougher runs with fewer k-points, on the structure relaxed from parallel spins. With the two compared states relaxed and with the full k-points, the best other state (spins opposed in all of the pairs at 4.09 Å, half at 6.91 Å and half at 9.19 Å) lies 19.4 meV per U higher. The list leaves out further states, from +207 up.", "The best other state, which lay at +50 meV per U in the rougher runs, has relaxed into a structure that differs from the ground state's by a strain of up to 0.9% and shifts of up to 0.14 Å. A start with parallel spins that is relaxed from there reaches no clearly lower form."]}}